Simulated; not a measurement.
{"formula": "Rb3La2NpTe6", "space_group": "C2/m", "property": "magnetic ground state among collinear orders", "method": {"name": "r²SCAN+rVV10", "program": "dft", "known_error": "On compounds of Ce, Yb and the actinides in our tests, it told rightly whether a magnet has a net moment or is an antiferromagnet in 29 of 41, and gave moments to 30 of 43 that have no magnetic order."}, "notes": ["The moments are spins alone, and a site's is that within a sphere whose radius is about 0.4 of its atom's shortest bond.", "The values with spin–orbit coupling rest on a further run, with no atom moved and the spins started along c. All the others leave it out. A small change in an actinide's spin doesn't show that the coupling matters little.", "A partly filled 5f shell has several states in r²SCAN, and a calculation can end in one that is up to 0.1 eV per atom above the lowest, with another gap and another ranking of the magnetic orders.", "The moments on neptunium are the spins alone, without the orbital moment, which opposes the spin and is usually as large or larger. The real moments on neptunium, and their order, may be quite different, or they may vanish.", "With moments on an open 5f shell, the gap in r²SCAN+rVV10 was typically one to two thirds of HSE06's in our tests, both without spin–orbit coupling, which may narrow them.", "With spin–orbit coupling a gap in r²SCAN+rVV10 is usually too narrow, so it needn't be nearer the real one than the gap without."], "caution": "Some of these results are doubtful; see the notes after them.", "structure": {"cell": {"a": 8.111, "b": 14.023, "c": 8.84, "beta": 107.73}, "sites": [["Rb", "2a", 0, 0, 0], ["Rb", "4g", 0, 0.3318, 0], ["La", "4h", 0, 0.1663, 0.5], ["Np", "2d", 0, 0.5, 0.5], ["Te", "4i", 0.2412, 0, 0.7092], ["Te", "8j", 0.2341, 0.3359, 0.7087]], "relaxed_in": "r²SCAN+rVV10", "starting_structure": "a calculated one from the Alexandria database"}, "values": {"magnetic_order": "ferromagnetic", "kind_of_order_is_decided_in_this_method": false, "net_moment_μB_per_formula_unit": 4.0, "magnetisation_T": 0.097, "site_moments_μB": {"Np": 3.86}, "with_spin_orbit": {"sizes_of_spin_moments_μB": {"Np": 3.72}, "net_spin_moment_μB_per_formula_unit": 3.88}, "without_it_on_the_same_k_points": {"sizes_of_spin_moments_μB": {"Np": 3.86}, "net_spin_moment_μB_per_formula_unit": 4.0}, "list_of_orders": [{"order": "spins opposed in all of the Np–Np pairs at 8.10 Å and all at 8.84 Å", "energy_meV_per_magnetic_atom": -0.3}, {"order": "spins opposed in half of the Np–Np pairs at 8.10 Å and all at 8.84 Å", "energy_meV_per_magnetic_atom": -0.2}, {"order": "spins opposed in all of the Np–Np pairs at 8.10 Å and none at 8.84 Å", "energy_meV_per_magnetic_atom": 0.0}, {"order": "parallel spins", "energy_meV_per_magnetic_atom": 0}]}, "ground_state": {"method": "r²SCAN+rVV10", "program": "dft", "energy_above_hull_meV_per_atom": 1}, "notes_on_the_results": {"notes": ["By their coarse meshes of k-points, the list's energies can be several meV off.", "The magnetic order is undecided, since the lowest states are too close to rank with confidence. One of them has opposed spins and no net moment, and the values are for another. The spins lie 8.1 Å or more apart and hardly couple, so they would be paramagnetic at all but the lowest temperatures.", "No state is clearly lower than this one, of those found from six collinear starts. The list's distances and energies, per Np, are from rougher runs with fewer k-points, on the structure relaxed from parallel spins. With the two compared states relaxed and with the full k-points, the lowest of them lies 0.1 meV per Np below this state, which is too little to count. The gap depends on the order: in r²SCAN+rVV10 and on the same k-points, another state, with opposed spins and no net moment, has a gap that is 0.13 eV wider. The list leaves out further states, from 0.0 up.", "A run with spin–orbit coupling can settle in several states, so it was started both afresh and from the saved density of a run without the coupling. The start from the density gives the values with the coupling, since it ended 184 meV per Np atom below the fresh start, which had a gap of 0.73 eV. The run without the coupling on the same k-mesh was started from the saved density too, since a fresh one doesn't reliably find the ground state. These starts can't rule out a still lower state. Each run that read the density was on the DFT code, and its time includes a repeat of the run that saved it."]}}